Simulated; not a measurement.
{"formula": "Sc2RuZn4", "space_group": "P4/nmm", "property": "electric field gradients and quadrupole couplings", "method": {"name": "r²SCAN", "program": "dft", "known_error": "In our tests on 74 crystals, 83 quadrupole couplings of various elements lay typically 10% from the measured ones, and within 25% four times in five, though small ones can be far off."}, "notes": ["The gradients are for atoms at rest. Vzz is the tensor's principal value of largest size. A coupling is the size of eQVzz/h, for the isotope's tabulated quadrupole moment Q (Stone, IAEA, INDC(NDS)-0833, 2021). A site's number counts its element's sites in the structure's order."], "caution": "Some of these results are doubtful; see the notes after them.", "structure": {"origin_choice": 2, "cell": {"a": 6.744, "c": 4.92}, "sites": [["Sc", "2a", 0.75, 0.25, 0], ["Sc", "2c", 0.25, 0.25, 0.2465], ["Ru", "2b", 0.75, 0.25, 0.5], ["Zn", "8j", 0.0592, 0.0592, 0.7291]], "relaxed_in": "r²SCAN", "starting_structure": "a guess, made by putting other elements into another crystal's structure, and relaxing or resizing it with learned potentials"}, "values": {"sites": {"Sc1": {"Vzz_1e21_V_per_m2": -0.6, "asymmetry": 0.0, "Vzz_axis": "along c (towards a neighbouring Ru)", "isotope": "45Sc", "quadrupole_coupling_size_MHz": 3.19, "highest_NQR_line_MHz": 0.684}, "Sc2": {"Vzz_1e21_V_per_m2": 0.52, "asymmetry": 0.0, "Vzz_axis": "along c", "isotope": "45Sc", "quadrupole_coupling_size_MHz": 2.78, "highest_NQR_line_MHz": 0.595}, "Ru": {"Vzz_1e21_V_per_m2": 19.0, "asymmetry": 0.0, "isotope": "101Ru", "quadrupole_coupling_size_MHz": 211, "highest_NQR_line_MHz": 63.4}, "Zn": {"Vzz_1e21_V_per_m2": -4.3, "asymmetry": 0.7, "isotope": "67Zn", "quadrupole_coupling_size_MHz": 12.7, "highest_NQR_line_MHz": 3.53}}}, "ground_state": {"method": "r²SCAN", "program": "dft", "energy_above_hull_meV_per_atom": 0, "magnetic_order": "none"}, "notes_on_the_results": {"notes": ["At Ru and Zn, a coarser mesh of k-points may change the gradient by up to a quarter, or by 0.04 × 10²¹ V/m² where it is small."]}, "run_times": {"this_property": ["r²SCAN single point with electric field gradients (14 atoms, 882 k-points): 14 s on 16 vCPUs (AMD EPYC).", "r²SCAN single point with electric field gradients (14 atoms, 384 k-points): 27 s on 4 vCPUs (AMD EPYC).", "Together these used 5.5 vCPU-minutes."]}}